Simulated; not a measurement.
{"formula": "LaY3Mg6", "space_group": "P2_1/m", "property": "magnetic ground state among collinear orders", "method": {"name": "r²SCAN", "program": "dft", "known_error": "On metals with no moment on V to Ni or in an f shell in our tests, it told rightly whether a magnet has a net moment or is an antiferromagnet in 4 of 7, gave moments to 7 of 18 that have no magnetic order, and made weak magnets' moments several times too large. Its competing phases and elements may have used any of our builds. Put on one zero, their energies agreed within 0.13 meV per atom in nine of ten, but about one magnetic run in fifty ended in another state."}, "notes": ["The moments are spins alone, and a site's is that within a sphere whose radius is about 0.4 of its atom's shortest bond.", "A label such as Y2 counts that element's sites, in the structure's order.", "The polarisation is averaged over about 0.1 eV."], "caution": "Some of these results are doubtful; see the notes after them.", "values": {"magnetic_order": "ferromagnetic", "kind_of_order_is_decided_in_this_method": false, "net_moment_μB_per_formula_unit": 0.74, "magnetisation_T": 0.032, "site_moments_μB": {"Y2": 0.16, "Y3": 0.12}, "spin_polarisation_at_fermi_level_percent": 9, "list_of_orders": [{"order": "spins opposed in none of the Y2–Y2 pairs at 8.63 Å and all at 9.16 Å", "energy_meV_per_magnetic_atom": -0.4}, {"order": "parallel spins", "energy_meV_per_magnetic_atom": 0}, {"order": "spins opposed in all of the Y2–Y2 pairs at 8.63 Å and none at 9.16 Å", "energy_meV_per_magnetic_atom": 0.8}, {"order": "no moments", "energy_meV_per_magnetic_atom": 7.0}]}, "structure": {"cell": {"a": 9.353, "b": 5.343, "c": 11.412, "beta": 106.08}, "sites": [["La", "2e", 0.0546, 0.25, 0.3957], ["Y", "2e", 0.2461, 0.25, 0.0016], ["Y", "2e", 0.4564, 0.25, 0.6076], ["Y", "2e", 0.6491, 0.25, 0.2035], ["Mg", "2e", 0.149, 0.25, 0.7097], ["Mg", "2e", 0.348, 0.25, 0.2964], ["Mg", "2e", 0.5528, 0.25, 0.9032], ["Mg", "2e", 0.7436, 0.25, 0.5068], ["Mg", "2e", 0.8502, 0.25, 0.8057], ["Mg", "2e", 0.948, 0.25, 0.0956]], "relaxed_in": "r²SCAN", "starting_structure": "a calculated one from the Alexandria database"}, "ground_state": {"method": "r²SCAN", "program": "dft", "energy_above_hull_meV_per_atom": 41}, "notes_on_the_results": {"notes": ["By their coarse meshes of k-points, the list's energies can be several meV off.", "The magnetic order is undecided, since the lowest states are too close to rank with confidence. One of them has opposed spins and no net moment, and the values are for another. DFT often gives a metal weak moments that the real one lacks, so this one's may not be real.", "No state is clearly lower than this one, of those found from ten collinear starts. The list's distances and energies, per magnetic atom, are from rougher runs with fewer k-points, on the structure relaxed from parallel spins. With the full k-points, and relaxed only where that promised a gain, the best other state lies 0.4 meV per magnetic atom higher. One rougher run, whose opposed spins are slight within the atomic spheres, ended 0.5 meV per magnetic atom above parallel spins, and isn't counted among the other states. The atoms that count as magnetic here are 2/3 of the Y."]}}